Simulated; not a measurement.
{"formula": "PtSbSe", "space_group": "P2_13", "property": "optical response and colour of a metal", "method": {"name": "r²SCAN", "program": "dft", "known_error": "In our tests on 21 metals, its reflectance near 633 nm missed the measured one by 4 percentage points in the median, but by 19 to 28 in copper, TiN and AuAl₂, and in an earlier test by 38 in VN."}, "notes": ["The spectrum is that of independent particles, without local fields or spin–orbit coupling. The free electrons' damping isn't calculated, but taken as 0.1 eV. The transitions between bands are smeared by 0.1 eV, and their lifetimes, which would smooth peaks and dips, are left out.", "A reflectance is a flat surface's at normal incidence, and the colour is that of its mirror reflection in daylight. They and ε are means over polarisations. The film is free-standing and has that mean ε, and the sunlight is AM1.5G. The sphere is far smaller than the wavelength, and a value for a range is a mean over photon energy. The dip is the lowest clear local minimum from 390 to 750 nm, and its place is only rough.", "The lowest plasmon is taken as the first energy at which ε₁ rises through zero with an ε₂ under 2, or under 5 if that zero is sharp. The strongest peak of energy loss can lie far higher. Over 8 eV ε₁ often grazes zero, so the plasmon can be many eV wide, and another zero could have counted. Its energy hasn't been tested against measurement."], "structure": {"cell": {"a": 6.39}, "sites": [["Pt", "4a", 0.0002, 0.0002, 0.0002], ["Sb", "4a", 0.6234, 0.6234, 0.6234], ["Se", "4a", 0.3815, 0.3815, 0.3815]], "relaxed_in": "r²SCAN", "starting_structure": "a calculated one from the Materials Project"}, "values": {"unscreened_plasma_energy_of_free_electrons_eV": 3.33, "lowest_plasmon_eV": 19.17, "interband_onset_eV": null, "reflectance_percent": {"450 nm": 46, "550 nm": 45, "633 nm": 39, "650 nm": 38}, "permittivity_at_633_nm": {"ε1": 10, "ε2": 11}, "dip_in_reflectance": {"wavelength_nm": 720, "reflectance_percent": 34}, "interband_ε2": {"0.5 eV": 105, "0.75 eV": 42, "1 eV": 20, "1.25 eV": 13, "1.5 eV": 11, "2 eV": 12, "3 eV": 15, "5 eV": 9.3}, "colour_CIELAB": {"L*": 72, "a*": -3, "b*": -2, "C*": 3}, "sunlight_absorbed_by_an_opaque_piece_percent": 50, "daylight_through_a_10_nm_film_percent": 28, "absorption_of_a_small_sphere_in_water_um2_per_um3": {"400 to 700 nm": 11, "700 to 1350 nm": 9.2}, "mean_interband_ε2_from_800_to_2500_nm": 32}, "ground_state": {"method": "r²SCAN", "program": "dft", "energy_above_hull_meV_per_atom": 22, "magnetic_order": "none"}, "notes_on_the_results": {"notes": ["The mean ε₁ first rises through zero at 0.31 eV, but with an ε₂ of 89 that is too damped to count as a plasmon. The lowest zero that is sharp, or has little loss, is the plasmon at 19.17 eV.", "Up to 8 eV, the mean ε₂ of the transitions between bands has local peaks of 108 at 0.5 eV and 18 at 3.2 eV. It is already over 1 at 0.3 eV, the lowest energy that is looked at, so no onset is given. A clear window, in which it stays under 1 just above the plasmon, is looked for only where the plasmon lies under 5 eV.", "Between 0.5 and 5 eV, a small sphere of it in water absorbs with its most prominent peak at 1.58 eV, where its cross-section for each volume is 13 μm² per μm³ and ε is 1.8 + 10i. By 5 eV that cross-section has risen further, to 55. The sphere's plasmon needs ε₁ near −3.5 and a small ε₂."]}, "run_times": {"this_property": ["r²SCAN single point with independent-particle optics (12 atoms, 250 k-points, 94 empty bands): 26 min on 4 vCPUs (AMD EPYC)."]}}